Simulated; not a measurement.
{"formula": "Cs4SrNp3O12", "space_group": "Im-3m", "property": "magnetic ground state among collinear orders", "method": {"name": "r²SCAN", "program": "dft", "known_error": "On compounds of Ce, Yb and the actinides in our tests, it told rightly whether a magnet has a net moment or is an antiferromagnet in 29 of 41, and gave moments to 30 of 43 that have no magnetic order."}, "notes": ["The moments are spins alone, and a site's is that within a sphere whose radius is about 0.4 of its atom's shortest bond.", "A label such as O2 counts that element's sites, in the structure's order.", "The values with spin–orbit coupling rest on a further run, with no atom moved and the spins started along c. All the others leave it out. A small change in an actinide's spin doesn't show that the coupling matters little.", "A partly filled 5f shell has several states in r²SCAN, and a calculation can end in one that is up to 0.1 eV per atom above the lowest, with another gap and another ranking of the magnetic orders.", "The moments on neptunium are the spins alone, without the orbital moment, which opposes the spin and is usually as large or larger. The real moments on neptunium, and their order, may be quite different, or they may vanish.", "r²SCAN puts the filled 5f levels of neptunium too high and the empty ones too low, so the real gap may be much wider than r²SCAN's, as it was by 1.5 to 2 eV in our tests of three dioxides.", "With spin–orbit coupling a gap in r²SCAN is usually too narrow, so it needn't be nearer the real one than the gap without."], "caution": "Some of these results are doubtful; see the notes after them.", "values": {"magnetic_order": "antiferromagnetic", "kind_of_order_is_decided_in_this_method": true, "net_moment_μB_per_formula_unit": 0.0, "site_moments_μB": {"Np": [0.95, -0.95], "O2": [0.04, -0.04]}, "with_spin_orbit": {"sizes_of_spin_moments_μB": {"Np": 0.89}}, "without_it_on_the_same_k_points": {"sizes_of_spin_moments_μB": {"Np": 0.95}}, "list_of_orders": [{"order": "the ground state's order (spins opposed in all of the Np–Np pairs at 4.43 Å)", "energy_meV_per_magnetic_atom": -12.9}, {"order": "spins opposed in 2/3 of the Np–Np pairs at 4.43 Å", "energy_meV_per_magnetic_atom": -8.2}, {"order": "spins opposed in 1/3 of the Np–Np pairs at 4.43 Å", "energy_meV_per_magnetic_atom": -4.6}, {"order": "parallel spins", "energy_meV_per_magnetic_atom": 0}]}, "structure": {"cell": {"a": 8.853}, "sites": [["Cs", "8c", 0.25, 0.25, 0.25], ["Sr", "2a", 0, 0, 0], ["Np", "6b", 0, 0.5, 0.5], ["O", "12d", 0.25, 0, 0.5], ["O", "12e", 0.2848, 0, 0]], "relaxed_in": "r²SCAN", "starting_structure": "a calculated one from the Alexandria database"}, "ground_state": {"method": "r²SCAN", "program": "dft", "energy_above_hull_meV_per_atom": 30}, "notes_on_the_results": {"notes": ["By their coarse meshes of k-points, the list's energies can be several meV off.", "Spins are opposed in all of the Np–Np pairs at 4.43 Å and in none at 6.26 Å. The spins form alternating (111) layers, 2.6 Å apart. The pairs that O bridges at over 140° are Np–O–Np at 4.43 Å (180°), all opposed.", "This is the lowest state found from five collinear starts. The list's distances and energies, per Np, are from rougher runs with fewer k-points, on the structure relaxed from parallel spins. With the full k-points, and relaxed only where that promised a gain, this state lies 12.5 meV per Np below parallel spins. Relaxing this order promised next to no gain, so its structure is the one to which the parallel start relaxed. The list leaves out the state without moments, which lies at +656.", "The ground state's band edges weren't searched for again with spin–orbit coupling, so its gap with that may be too wide."]}}